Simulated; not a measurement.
{"formula": "KSbBr4", "space_group": "C2/c", "property": "relaxed structure and formation energy", "method": {"name": "r²SCAN+rVV10", "program": "dft"}, "notes": ["A learned potential took the relaxation's first steps, and DFT finished it. No distortion of lower symmetry was looked for, except any that an order of spins or orbitals brings, so the crystal may be unstable against one.", "The values with spin–orbit coupling rest on a further run, with no atom moved. All the others leave it out.", "The hull is built from a list of measured and predicted phases of these elements, in the same method. Most of those were relaxed by a learned potential and then loosely by DFT, which in a few left the potential's cell as it was.", "A label such as Br1 counts that element's sites, in the structure's order.", "The formation energy is relative to bcc K, rhombohedral Sb and solid Br₂.", "The gap of a halide in r²SCAN+rVV10 is typically 25 to 35% too narrow, by our tests.", "With spin–orbit coupling a gap in r²SCAN+rVV10 is usually too narrow, so it needn't be nearer the real one than the gap without."], "values": {"formation_energy_eV_per_atom": -1.084, "energy_above_hull_meV_per_atom": 47, "cohesive_energy_eV_per_atom": 2.69, "band_gap_eV": 3.14, "gap_is_direct": false, "least_direct_gap_eV": 3.15, "density_g_per_cm3": 3.55, "volume_Å3_per_atom": 37.41, "magnetic_order": "none", "formation_energy_with_spin_orbit_eV_per_atom": -1.076, "band_gap_with_spin_orbit_eV": 2.87, "least_direct_gap_with_spin_orbit_eV": 2.91, "dimensions_of_bonding": 3, "is_polar": false, "nearest_neighbours_Å": {"Sb–Br": 2.69, "K–Br": 3.2}, "neighbours": {"K": "6 Br (2 at 3.20, 2 at 3.26 and 2 at 3.32 Å) [KBr₆ octahedron, angles 73 to 103°]", "Sb": "6 Br (2 at 2.69, 2 at 2.81 and 2 at 2.99 Å) [SbBr₆ octahedron, uneven bonds, angles 83 to 96°]", "Br1": "1 Sb at 2.69 Å and 2 K at 3.26 and 3.32 Å", "Br2": "2 Sb at 2.81 and 2.99 Å and 1 K at 3.20 Å"}, "lowest_mixture_of_other_formulas": [{"formula": "K3Sb2Br9", "space_group": "P2_1/c", "share_of_atoms": 0.778, "formation_energy_eV_per_atom": -1.264, "structure_is_by_analogy": true}, {"formula": "SbBr3", "space_group": "Pnma", "share_of_atoms": 0.222, "formation_energy_eV_per_atom": -0.663, "structure_is_from": "the Materials Project"}], "energy_above_that_mixture_meV_per_atom": 47}, "structure": {"cell": {"a": 8.126, "b": 18.228, "c": 6.774, "beta": 116.51}, "sites": [["K", "4e", 0, 0.1863, 0.25], ["Sb", "4e", 0, 0.4314, 0.25], ["Br", "8f", 0.2249, 0.3297, 0.2143], ["Br", "8f", 0.2254, 0.4456, 0.706]], "relaxed_in": "r²SCAN+rVV10", "before_relaxation": {"source": "a calculated one from the Alexandria database", "space_group": "C2/c", "cell": {"a": 9.497, "b": 17.647, "c": 7.372, "beta": 120.77}, "sites": [["K", "4e", 0, 0.1726, 0.25], ["Sb", "4e", 0, 0.434, 0.25], ["Br", "8f", 0.1984, 0.3289, 0.2349], ["Br", "8f", 0.2013, 0.4407, 0.6966]]}}, "notes_on_the_results": {"notes": ["Through its 6 Br, Sb shares edges with 2 Sb. That count leaves out K.", "Another structure of this formula, one from Alexandria in space group C2/c too, lies 1 meV per atom above the crystal, which counts as a tie, and its volume is about 5% larger.", "No moments survive from a start with parallel spins.", "The band gap is indirect, from a point near k = (0.36, 0.97, 0.06) to a point near k = (0.03, 0, 0.49). The least direct gap lies at a point near k = (0.36, 0.97, 0.06). Here k is in the reciprocal axes of the conventional cell."], "on_the_method": {"known_error": "On compounds with a large volume per atom in our tests, it missed measured formation enthalpies by 0.06 eV per atom and volumes by 1.7% on average. Its competing phases and elements may have used any of our builds. Put on one zero, their energies agreed within 0.13 meV per atom in nine of ten, but about one magnetic run in fifty ended in another state."}}, "run_times": {"relaxation_and_ground_state": ["The learned potential PET-MAD, first guess at the structure, which DFT may not use (12 atoms): 12 s on 4 vCPUs (Intel Xeon).", "r²SCAN+rVV10 single point, 2 runs (12 atoms): 9 s (20 k-points) and 21 s (24 k-points, spin-polarised) on 4 vCPUs (AMD EPYC).", "r²SCAN+rVV10 relaxation, 3 runs (12 atoms): from 6 s (24 k-points, 2 steps) to 29 s (24 k-points, 20 steps) on 16 vCPUs, summing to 44 s.", "r²SCAN+rVV10 single point with band energies, 3 runs (12 atoms, 24 k-points): from 6 s (bands at 42 k-points) to 9 s (bands at 50 k-points) on 16 vCPUs, summing to 24 s.", "r²SCAN+rVV10+SOC single point with band energies, 2 runs (12 atoms, 20 k-points): 11 s (bands at 13 k-points) and 14 s (with a search for the band edges over many further k-points) on 16 vCPUs.", "Together these used 28 vCPU-minutes."]}}